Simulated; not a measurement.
{"material": "amorphous La₃₉Si₃₂Al₂₉ oxynitride with 47% N", "family": "silicate glasses and oxynitrides", "design": {"base": "Si", "second": "Al", "second_percent": 29, "third": "La", "third_percent": 39, "fourth": null, "fourth_percent": 0, "nitrogen": 47}, "nominal_atomic_percent": {"Al": 12.37, "La": 16.64, "N": 26.95, "O": 30.39, "Si": 13.65}, "method": "One cell of this glass, which learned potentials quenched from the melt and DFT then relaxed. One cell's values scatter about the glass's. Springs kept the hot anions from pairing. So fast a quench leaves more disorder than a real glass has, and the composition may really crystallise or unmix. VASP then calculated the cells in r²SCAN+rVV10 at one k-point, without spin. A cell counts as relaxed if no force is over 0.15 eV/Å. A learned potential proposes how the ions follow a strain or a field, and directions in which it slides are pinned. That can leave one cell's modulus a fifth too high. The moduli are Voigt's averages, an upper bound. Neighbours are counted within 1.32 times the cation's usual distance to its three nearest anions, and their means are over the cations. The mean bond length averages each kind of bond's median. The formation energy is from the elements' crystals and molecules, whose runs had their own cutoff and k-meshes, with no correction. The electrons' responses are plain r²SCAN's. The spectrum is of independent electrons on a finer mesh, with the empty bands raised by HSE06's shift. Tauc's line is fitted where α is 30,000 to 200,000 per cm, and no gap is given where it ends well below the cells' lowest transitions. The index is at 633 nm, from ε∞ in a finite field, with that spectrum's dispersion.", "check_against_measurements": {"summary": "Against measurements on dense films and bulk glasses of oxides and oxynitrides, this method's mean error, and its root-mean-square error in a change, were: density 1% low and 5% (45 cases); Young's modulus 18% low and 21% (29 cases); index 1% high and 3% (34 cases); dielectric constant κ 3% low and 37% (76 cases); Tauc gap 13% low and 23% (31 cases, and 1 with no value). Over amorphous materials of all sorts, they were 1% high and 2% for 50 bond lengths, and 1% high and 13% for 53 coordination numbers. No formation energy or thermal conductivity was compared.", "properties": {"density": {"bar": "met", "least_change_taken_as_resolved": "12%"}, "Young's modulus": {"bar": "missed, with an error in a change of 21% (23% among films), against a bar of 11% and 64% for predicting no change", "least_change_taken_as_resolved": "26%"}, "refractive index": {"bar": "missed, with an error in a change of 4.1% among films, against a bar of 3.5% and 19% for predicting no change", "least_change_taken_as_resolved": "7%"}, "dielectric constant κ": {"bar": "missed, with an error in a change of 37% (45% among films), against a bar of 15% and 90% for predicting no change", "least_change_taken_as_resolved": "45%"}, "Tauc gap": {"bar": "missed, with an error in a change of 23%, against a bar of 9% and 39% for predicting no change", "least_change_taken_as_resolved": "26%"}, "mean bond length": {"bar": "missed, with an error in a change of 2.7% among films, against a bar of 2% and 22% for predicting no change", "least_change_taken_as_resolved": "4%"}, "mean coordination number": {"bar": "missed, with an error in a change of 13% (15% among films), against a bar of 10% and 69% for predicting no change", "least_change_taken_as_resolved": "17%"}}}, "known_limit": "In the comparison with measurements, five of nine films with much La or Zr had a calculated κ of 1.6 to 1.8 times the measured one, though two of LaLuO₃ had a third too little. So a rise in κ that comes from adding either may not be real.", "atoms_in_the_cell": {"Al": 13, "La": 17, "N": 28, "O": 31, "Si": 14}, "density_g_per_cm3": 4.704, "youngs_modulus_gpa": 120.334, "mean_coordination": 5.25, "mean_bond_length_angstrom": 2.212, "formation_energy_ev_per_atom": -2.412, "bulk_modulus_gpa": 94.668, "shear_modulus_gpa": 46.708, "failures": [], "structure_from_the_learned_potential": {"cubic_cell_side_angstrom": 11.211, "positions_angstrom": {"Al": [[7.915, 5.604, 7.7], [10.067, 3.537, 10.579], [6.69, 3.158, 1.766], [7.57, 0.21, 6.865], [8.559, 9.194, 0.427], [5.077, 0.003, 6.96], [8.864, 10.139, 4.764], [7.298, 4.347, 4.882], [9.483, 4.043, 2.484], [4.527, 4.111, 10.241], [4.9, 0.429, 1.35], [3.228, 1.109, 3.962], [1.092, 2.915, 3.211]], "La": [[1.592, 4.272, 8.844], [11.189, 10.108, 10.065], [6.513, 7.955, 5.273], [10.982, 8.074, 6.616], [6.295, 0.954, 4.045], [9.151, 0.696, 1.792], [3.807, 5.041, 3.911], [1.392, 1.71, 0.322], [4.67, 6.848, 8.53], [2.145, 10.736, 6.723], [6.911, 0.897, 10.014], [3.095, 8.734, 3.19], [10.338, 1.608, 7.678], [6.782, 6.422, 1.71], [4.485, 2.885, 6.917], [0.77, 5.941, 1.408], [7.962, 8.798, 8.447]], "N": [[7.41, 10.032, 3.662], [0.083, 2.466, 9.714], [7.485, 4.393, 0.719], [6.606, 1.367, 1.421], [10.57, 5.315, 10.443], [10.557, 10.25, 3.988], [4.819, 10.646, 10.902], [3.286, 3.116, 11.027], [3.64, 1.542, 2.155], [2.899, 8.873, 9.13], [0.141, 7.883, 9.363], [2.207, 2.453, 7.383], [3.051, 6.394, 2.044], [2.428, 2.793, 4.533], [5.468, 7.863, 3.253], [0.304, 1.326, 2.653], [10.263, 6.222, 5.211], [3.942, 0.036, 8.3], [4.891, 10.436, 2.694], [11.096, 4.224, 3.51], [7.558, 6.034, 4.202], [8.782, 10.857, 10.939], [2.003, 6.603, 7.763], [0.42, 1.186, 5.58], [6.826, 8.932, 1.058], [4.329, 0.666, 5.411], [2.018, 8.46, 5.614], [2.303, 6.482, 10.545]], "O": [[5.003, 3.884, 2.035], [1.749, 5.731, 5.13], [9.409, 5.839, 2.382], [7.924, 4.328, 6.531], [0.072, 10.577, 7.903], [2.127, 11.029, 10.481], [2.173, 3.769, 2.04], [4.077, 4.569, 8.604], [2.032, 10.961, 4.021], [6.402, 10.033, 6.825], [9.326, 8.057, 3.55], [0.709, 8.09, 2.6], [9.34, 6.62, 8.227], [8.514, 0.07, 8.278], [4.842, 5.716, 11.042], [6.797, 6.973, 7.378], [0.315, 3.87, 6.203], [7.929, 3.332, 3.284], [9.992, 3.042, 1.102], [8.439, 0.567, 5.427], [5.647, 3.705, 4.912], [8.832, 9.042, 6.175], [8.524, 2.999, 9.799], [6.306, 1.343, 7.284], [4.105, 6.593, 5.955], [8.998, 7.802, 10.562], [4.311, 8.118, 0.49], [5.987, 3.149, 10.02], [9.999, 9.399, 1.46], [6.034, 8.53, 9.702], [7.225, 5.291, 9.285]], "Si": [[7.354, 4.052, 10.306], [5.499, 9.088, 11.14], [10.099, 6.749, 9.747], [3.626, 3.094, 1.472], [0.463, 0.365, 4.053], [1.427, 2.561, 5.917], [3.467, 10.419, 9.684], [0.183, 5.013, 4.994], [1.844, 7.532, 9.249], [2.494, 6.946, 6.16], [6.175, 9.342, 2.689], [3.57, 6.631, 0.463], [9.176, 6.457, 3.937], [10.58, 8.914, 2.908]]}}, "structure_relaxed_by_dft": {"cubic_cell_side_angstrom": 11.213, "positions_angstrom": {"Al": [[7.903, 5.614, 7.705], [10.049, 3.557, 10.601], [6.694, 3.159, 1.774], [7.578, 0.248, 6.826], [8.543, 9.213, 0.4], [5.088, 0.006, 6.951], [8.859, 10.106, 4.742], [7.3, 4.359, 4.88], [9.511, 4.035, 2.527], [4.513, 4.103, 10.243], [4.892, 0.416, 1.35], [3.219, 1.095, 3.961], [1.112, 2.916, 3.238]], "La": [[1.584, 4.278, 8.855], [0.087, 10.003, 10.159], [6.455, 7.945, 5.279], [10.998, 8.069, 6.645], [6.301, 0.913, 4.03], [9.134, 0.706, 1.763], [3.825, 5.052, 3.902], [1.351, 1.731, 0.344], [4.709, 6.821, 8.556], [2.152, 10.736, 6.744], [6.87, 0.884, 9.977], [3.075, 8.737, 3.207], [10.376, 1.532, 7.768], [6.818, 6.417, 1.704], [4.449, 2.878, 6.881], [0.771, 5.908, 1.425], [8.008, 8.844, 8.428]], "N": [[7.383, 9.98, 3.67], [0.08, 2.498, 9.745], [7.481, 4.388, 0.715], [6.603, 1.358, 1.445], [10.57, 5.323, 10.468], [10.552, 10.258, 3.969], [4.823, 10.648, 10.907], [3.246, 3.14, 11.038], [3.637, 1.537, 2.157], [2.816, 8.938, 9.147], [0.142, 7.85, 9.338], [2.185, 2.425, 7.411], [3.045, 6.398, 2.029], [2.436, 2.776, 4.568], [5.456, 7.814, 3.218], [0.309, 1.343, 2.669], [10.297, 6.249, 5.208], [3.98, 0.054, 8.315], [4.879, 10.408, 2.683], [11.115, 4.22, 3.536], [7.567, 6.056, 4.206], [8.761, 10.878, 10.899], [2.024, 6.613, 7.755], [0.411, 1.166, 5.601], [6.822, 8.928, 1.048], [4.312, 0.626, 5.406], [2.043, 8.47, 5.606], [2.327, 6.477, 10.512]], "O": [[5.002, 3.878, 2.03], [1.773, 5.732, 5.134], [9.438, 5.83, 2.398], [7.913, 4.343, 6.53], [0.071, 10.536, 7.983], [2.164, 11.087, 10.526], [2.184, 3.769, 2.071], [4.08, 4.55, 8.596], [2.018, 10.956, 4.017], [6.422, 10.056, 6.81], [9.343, 8.064, 3.536], [0.702, 8.13, 2.521], [9.328, 6.609, 8.242], [8.49, 0.093, 8.252], [4.844, 5.709, 11.026], [6.796, 6.992, 7.391], [0.331, 3.877, 6.222], [7.933, 3.354, 3.292], [10.017, 3.072, 1.12], [8.434, 0.548, 5.371], [5.635, 3.742, 4.893], [8.859, 9.036, 6.17], [8.52, 3.012, 9.808], [6.297, 1.368, 7.228], [4.13, 6.588, 5.941], [9.02, 7.822, 10.56], [4.302, 8.122, 0.431], [5.967, 3.132, 10.04], [9.97, 9.45, 1.444], [6.056, 8.566, 9.677], [7.175, 5.283, 9.274]], "Si": [[7.331, 4.049, 10.304], [5.51, 9.093, 11.129], [10.096, 6.747, 9.751], [3.62, 3.09, 1.473], [0.447, 0.366, 4.059], [1.409, 2.544, 5.939], [3.476, 10.447, 9.698], [0.199, 5.024, 5.008], [1.851, 7.532, 9.235], [2.517, 6.951, 6.158], [6.161, 9.308, 2.675], [3.574, 6.631, 0.448], [9.187, 6.47, 3.949], [10.572, 8.94, 2.878]]}}, "run_times": ["melt and quench on the learned potential PET-MAD-S 1.6 (with VASP's single points, to correct its pressure), 6 runs (101 to 103 atoms): 6,957 to 11,272 s each on 4 vCPUs (AMD EPYC).", "r²SCAN+rVV10 relaxation in VASP, 6 runs (101 to 103 atoms): 477 to 1,754 s each on 16 vCPUs (AMD EPYC, Intel Xeon).", "r²SCAN response to a field in VASP, 4 runs (101 to 103 atoms): 2,200 to 3,577 s each on 16 vCPUs (AMD EPYC).", "r²SCAN+rVV10 force constants in VASP, 4 runs (101 to 103 atoms): 580 to 1,384 s each on 16 vCPUs (AMD EPYC, Intel Xeon).", "r²SCAN+rVV10 elastic constants in VASP, 6 runs (101 to 103 atoms): 1,128 to 2,119 s each on 16 vCPUs (AMD EPYC, Intel Xeon).", "HSE06 levels in VASP, 4 runs (101 to 103 atoms): 283 to 389 s each on 16 vCPUs (AMD EPYC, Intel Xeon).", "r²SCAN optical spectrum in VASP, 4 runs (101 to 103 atoms): 677 to 1,428 s each on 16 vCPUs (AMD EPYC, Intel Xeon)."]}